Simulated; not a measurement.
{"formula": "CoRhSb2", "space_group": "Pmma", "property": "Bader charges", "method": {"name": "r²SCAN, with Bader's analysis of the density", "program": "our DFT code", "known_error": "In our tests on over 100 crystals, our DFT code's and VASP's mean charges of an element differed by 0.01 e in the median, and by about 0.3 e at most, in perchlorates, where our DFT code's match a calculation with all the electrons."}, "notes": ["Sites are numbered by element in the order of the structure's list, and are given only where an element's atoms differ by 0.05 e or more.", "A Bader charge is not an oxidation state: in a salt it's usually smaller, and in an alloy it also counts how the atoms share the space.", "Our own script averages the atoms' charges, and gives any maximum of the density on a bond between two like atoms of a non-metal or metalloid to those atoms.", "Electrons between the atoms, as in an electride, count as an atom's unless the density has a maximum there.", "The values leave out spin–orbit coupling.", "The remaining notes are on the crystal's structure and ground state.", "r²SCAN puts the magnetic metals Cr, Fe and Co too low in energy beside many of their compounds, so one that has been made can seem unstable, most of all where that element is among its competing phases.", "r²SCAN can give a metal moments that are too large, or that the real one lacks, and can choose the wrong order."], "values": {"mean_charges_e": {"Co": -0.1, "Rh": -0.51, "Sb": 0.3}, "charges_of_unlike_sites_e": {"Sb1": 0.38, "Sb2": 0.22}, "mean_basin_volumes_Å3": {"Co": 13.0, "Rh": 17.5, "Sb": 20.9}}, "structure": {"cell": {"a": 5.419, "b": 3.924, "c": 6.809}, "sites": [["Co", "2a", 0, 0, 0], ["Rh", "2d", 0, 0.5, 0.5], ["Sb", "2e", 0.25, 0, 0.3227], ["Sb", "2f", 0.25, 0.5, 0.8426]], "relaxed_in": "r²SCAN", "starting_structure": "a calculated one from the Open Quantum Materials Database"}, "ground_state": {"method": "r²SCAN", "program": "our DFT code", "energy_above_hull_meV_per_atom": 126, "magnetic_order": "antiferromagnetic"}, "notes_on_the_results": {"notes": ["The remaining notes are on the crystal's structure and ground state.", "The crystal's relaxation began in space group Pmc2_1 with 8 atoms in the primitive cell, and ended within 0.03 Å of the higher symmetry of space group Pmma."]}, "run_times": {"this_property": ["Our DFT code, r²SCAN single point with Bader charges (16 atoms, 320 k-points, spin-polarised): 80 s on 16 vCPUs (AMD EPYC)."]}}